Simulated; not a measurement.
{"formula": "CsMnSeBr6", "space_group": "P1", "property": "relaxed structure and formation energy", "method": {"name": "r²SCAN+U+rVV10 (U = 1.7 eV on Mn)", "program": "dft", "known_error": "On oxides and halides with a U in our tests, it missed measured formation enthalpies by 0.03 eV per atom and volumes by 2% on average. Its competing phases and elements may have used any of our builds. Put on one zero, their energies agreed within 0.13 meV per atom in nine of ten, but about one magnetic run in fifty ended in another state."}, "notes": ["A learned potential took the relaxation's first steps, and DFT finished it. No distortion of lower symmetry was looked for, except any that an order of spins or orbitals brings, so the crystal may be unstable against one.", "The hull is built from a list of measured and predicted phases of these elements, in the same method. Most of those were relaxed by a learned potential and then loosely by DFT, which in a few left the potential's cell as it was.", "The energies of the metals with a U, and of O₂, F₂ and Cl₂, each have a shift that is fitted to measured formation enthalpies.", "A label such as Br1 counts that element's sites, in the structure's order.", "Our list of phases has no other structure of this formula, so none was compared.", "Its gap is called direct or indirect in the zone of the magnetic cell, which is twice as large as the crystal's primitive cell and folds its bands.", "In our tests on five chlorides and bromides, the gap in r²SCAN with a U was up to 1.5 eV too narrow.", "r²SCAN+U+rVV10 can choose the wrong magnetic order, or give one to a crystal that really has none."], "caution": "Some of these results are doubtful; see the notes after them.", "values": {"formation_energy_eV_per_atom": -0.885, "energy_above_hull_meV_per_atom": 111, "band_gap_eV": 0.6, "gap_is_direct": false, "least_direct_gap_eV": 0.69, "density_g_per_cm3": 4.1, "volume_Å3_per_atom": 33.62, "magnetic_order": "antiferromagnetic", "kind_of_order_is_decided_in_this_method": true, "net_moment_μB_per_formula_unit": 0.0, "dimensions_of_bonding": 3, "is_polar": true, "nearest_neighbours_Å": {"Se–Br": 2.39, "Mn–Br": 2.48, "Cs–Br": 3.59}, "neighbours": {"Cs": "10 Br at 3.59 to 4.01 Å [1 more Br at 4.58 Å]", "Mn": "5 Br (4 at 2.48 to 2.54 and 1 at 3.46 Å)", "Se": "4 Br (2 at 2.39, 1 at 2.84 and 1 at 2.95 Å, the nearest two 96° apart)", "Br1 and Br3": "1 Mn at 2.48 to 2.52 Å and 2 Cs at 3.67 to 4.01 Å", "Br2": "1 Mn at 2.50 Å, 1 Se at 2.95 Å (Mn–Br–Se 88°) and 1 Cs at 3.59 Å", "Br4": "1 Se at 2.39 Å and 2 Cs at 3.67 and 3.71 Å", "Br5": "1 Mn at 2.54 Å, 1 Se at 2.84 Å (Mn–Br–Se 89°) and 2 Cs at 3.81 and 3.96 Å", "Br6": "1 Se at 2.39 Å, 1 Mn at 3.46 Å (Se–Br–Mn 95°) and 1 Cs at 3.90 Å"}, "shortest_distances_of_other_pairs_Å": {"Mn–Se": 3.79, "Cs–Se": 4.45}, "lowest_mixture_of_other_formulas": [{"formula": "Cs2SeBr6", "space_group": "Fm-3m", "share_of_atoms": 0.5, "formation_energy_eV_per_atom": -1.111, "structure_is_by_analogy": true}, {"formula": "MnBr2", "space_group": "P-3m1", "share_of_atoms": 0.333, "formation_energy_eV_per_atom": -1.259, "structure_is_from": "the Materials Project"}, {"formula": "SeBr4", "space_group": "C2/c", "share_of_atoms": 0.139, "formation_energy_eV_per_atom": -0.154, "structure_is_by_analogy": true}, {"formula": "Se", "share_of_atoms": 0.028}], "energy_above_that_mixture_meV_per_atom": 111}, "structure": {"cell": {"a": 6.711, "b": 7.085, "c": 7.274, "alpha": 96.72, "beta": 93.71, "gamma": 117.26}, "sites": [["Cs", "1a", 0, 0, 0], ["Mn", "1a", 0.7354, 0.4746, 0.2853], ["Se", "1a", 0.3687, 0.5934, 0.6056], ["Br", "1a", 0.1207, 0.5592, 1.2134], ["Br", "1a", 0.4008, 0.2172, 0.4182], ["Br", "1a", 0.5604, 0.4387, 0.9582], ["Br", "1a", 0.4482, -0.0707, -0.2132], ["Br", "1a", 0.7921, -0.1771, 0.4781], ["Br", "1a", 0.9924, 0.4004, 0.6782]], "relaxed_in": "r²SCAN+U+rVV10 (U = 1.7 eV on Mn)", "before_relaxation": {"source": "a calculated one from the Alexandria database", "space_group": "P1", "cell": {"a": 7.207, "b": 7.728, "c": 8.396, "alpha": 113.85, "beta": 94.28, "gamma": 108.9}, "sites": [["Cs", "1a", 0, 0, 0], ["Mn", "1a", 0.5947, 0.281, 0.4796], ["Se", "1a", 0.1388, 0.2791, 0.7128], ["Br", "1a", 0.114, 0.5179, 0.9997], ["Br", "1a", 0.2537, 0.023, 0.4172], ["Br", "1a", 0.5483, 0.4759, 0.7819], ["Br", "1a", 0.567, 0.1471, 0.1612], ["Br", "1a", 0.7652, 0.061, 0.5729], ["Br", "1a", 0.8943, 0.5664, 0.5383]]}}, "notes_on_the_results": {"notes": ["The crystal's relaxation moved far from the starting structure.", "Through its 5 Br, Mn shares an edge with 1 Se, and a corner with 1 Se. Through its 4 Br, Se shares an edge with 1 Mn, and a corner with 1 Mn. That count leaves out Cs.", "The formation energy is relative to bcc Cs, Mn's fitted energy, trigonal Se and solid Br₂.", "Occupations of the d shells' natural orbitals, out of 1 for each spin, with U = 1.7 eV on Mn: Mn, majority 1.00 × 3, 0.99, 0.97 and minority 0.12, 0.07, 0.06, 0.04, 0.03."]}, "run_times": {"relaxation_and_ground_state": ["The learned potential PET-OMat, first guess at the structure, which DFT may not use (9 atoms): 8 s on 4 vCPUs (Intel Xeon).", "r²SCAN+U+rVV10 single point, 24 runs (spin-polarised): from 6 s (9 atoms, 48 k-points, light settings) to 37 s (9 atoms, 150 k-points) on 16 vCPUs, summing to 7.3 min.", "r²SCAN+U+rVV10 search for the lowest filling of the orbitals (9 atoms, 8 k-points, spin-polarised, light settings): 61 s on 4 vCPUs (Intel Xeon).", "r²SCAN+U+rVV10 relaxation, unconverged (9 atoms, 60 k-points, spin-polarised, 30 steps): 3.2 min on 16 vCPUs (Intel Xeon).", "r²SCAN+U+rVV10 relaxation (9 atoms, 64 k-points, spin-polarised, 5 steps): 38 s on 16 vCPUs (Intel Xeon).", "r²SCAN+U+rVV10 single point with band energies, 2 runs (18 atoms, 75 k-points, spin-polarised): 47 s (bands at 45 k-points) and 3.4 min (bands at 156 k-points) on 16 vCPUs (Intel Xeon).", "Together these used 4.1 vCPU-hours."]}}